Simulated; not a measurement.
{"formula": "LiSn", "space_group": "I4_1/amd", "property": "Mössbauer parameters", "of": {"nucleus": "119Sn"}, "method": {"name": "r²SCAN", "program": "dft", "known_error": "In our tests its isomer shifts missed 27 measured ones by 0.12 mm/s on average, and its splittings were typically a quarter off, and too large for tin(II)."}, "notes": ["The parameters are for atoms at rest. Velocities are for the γ ray of 23.87 keV. The splitting has the sign of eQVzz, for the excited level's tabulated quadrupole moment Q of −132 mb (Stone, IAEA, INDC(NDS)-0833, 2021). A site's number counts its element's sites in the structure's order.", "The isomer shift is against CaSnO₃ or SnO₂, from the density at the nucleus by a straight line that is fitted to the measured shifts of 27 sites. How well it ranks similar crystals hasn't been tested.", "Spin–orbit coupling is left out, which can move the gradients at and beside Sn. In our tests it moved some heavy elements' by next to nothing, and Bi's in Bi₂Se₃ by over half."], "values": {"sites": {"Sn1": {"isomer_shift_mm_per_s": 2.14, "quadrupole_splitting_mm_per_s": -0.21, "Vzz_1e21_V_per_m2": 2.49, "asymmetry": 0, "Vzz_axis": "along c"}, "Sn2": {"isomer_shift_mm_per_s": 2.35, "quadrupole_splitting_mm_per_s": 1.29, "Vzz_1e21_V_per_m2": -15.5, "asymmetry": 0.18, "Vzz_axis": "at right angles to c"}}, "mean_isomer_shift_mm_per_s": 2.28}, "structure": {"origin_choice": 2, "cell": {"a": 4.436, "c": 25.726}, "sites": [["Li", "4a", 0, 0.75, 0.125], ["Li", "8e", 0, 0.25, 0.0374], ["Sn", "4b", 0, 0.25, 0.375], ["Sn", "8e", 0, 0.25, 0.204]], "relaxed_in": "r²SCAN", "starting_structure": "a calculated one from the Materials Project"}, "ground_state": {"method": "r²SCAN", "program": "dft", "energy_above_hull_meV_per_atom": 0, "magnetic_order": "none"}, "notes_on_the_results": {"notes": ["At Sn1, a coarser mesh of k-points changes the quadrupole splitting by 0.03 mm/s.", "By Löwdin's projections, Sn1's valence shell holds 1.48 s and 3.02 p electrons, of which the p orbital along the axis of Vzz holds 0.94 electrons, and the two across it 1.04 each on average; Sn2's valence shell holds 1.58 s and 3.06 p electrons, of which the p orbital along the axis of Vzz holds 1.29 electrons, and the two across it 0.88 each on average. These counts move charge from anions to cations, so they compare only between sites with like neighbours, and to about 0.03 electron. In our tests such counts followed large changes of a gradient, but not always those of about 10%. In a few test crystals an s electron was worth about +3.6 mm/s of shift, and a p electron −0.4."]}, "run_times": {"this_property": ["r²SCAN single point with electric field gradients (12 atoms, 800 k-points): 8 s on 16 vCPUs (AMD EPYC).", "r²SCAN single point with electric field gradients (12 atoms, 400 k-points): 17 s on 4 vCPUs (AMD EPYC).", "r²SCAN single point (12 atoms, 400 k-points): 19 s on 4 vCPUs (AMD EPYC).", "Together these used 4.5 vCPU-minutes."]}}